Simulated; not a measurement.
{"formula": "RbCoF4", "space_group": "P-1", "property": "Bader charges", "method": {"name": "r²SCAN+U (U = 2.3 eV on Co), with Bader's analysis of the density", "program": "our DFT code", "known_error": "In our tests on over 100 crystals, our DFT code's and VASP's mean charges of an element differed by 0.01 e in the median, and by about 0.3 e at most, in perchlorates, where our DFT code's match a calculation with all the electrons."}, "notes": ["Sites are numbered by element in the order of the structure's list, and are given only where an element's atoms differ by 0.05 e or more.", "A Bader charge is not an oxidation state: in a salt it's usually smaller, and in an alloy it also counts how the atoms share the space.", "Our own script averages the atoms' charges, and gives any maximum of the density on a bond between two like atoms of a non-metal or metalloid to those atoms.", "The remaining notes are on the crystal's structure and ground state.", "In our tests on five chlorides and bromides, the gap in r²SCAN with a U was up to 1.5 eV too narrow. We have tested no fluoride, whose gap may be several eV too narrow.", "r²SCAN+U can choose the wrong magnetic order, or give one to a crystal that really has none."], "structure": {"cell": {"a": 4.96, "b": 6.375, "c": 7.119, "alpha": 67.41, "beta": 68.62, "gamma": 87.91}, "sites": [["Rb", "2i", 0.2237, 0.325, 0.3464], ["Co", "2i", 0.317, 0.1082, 0.8674], ["F", "2i", 0.0084, 0.0441, 0.153], ["F", "2i", 0.2249, 0.4011, 0.7366], ["F", "2i", 0.4277, 0.7947, 0.0219], ["F", "2i", 0.4114, 0.8824, 0.3865]], "relaxed_in": "r²SCAN+U (U = 2.3 eV on Co)", "starting_structure": "a calculated one from the Alexandria database"}, "values": {"mean_charges_e": {"Rb": 0.93, "Co": 1.96, "F": -0.72}, "charges_of_unlike_sites_e": {"F1": -0.73, "F2": -0.74, "F3": -0.74, "F4": -0.68}, "mean_basin_volumes_Å3": {"Rb": 26.0, "Co": 7.3, "F": 15.1}}, "ground_state": {"method": "r²SCAN+U", "program": "our DFT code", "energy_above_hull_meV_per_atom": 42, "magnetic_order": "antiferromagnetic"}, "notes_on_the_results": {"notes": ["The basins leave out 2% of the cell, where the density is under 0.001 electrons per bohr³.", "The remaining notes are on the crystal's structure and ground state.", "The crystal lies 42 meV per atom above another structure of this formula, one built by analogy with a form of RbMnF₄, in space group Pbcm."]}, "run_times": {"this_property": ["Our DFT code, r²SCAN+U single point with Bader charges (24 atoms, 120 k-points, spin-polarised): 2.1 min on 16 vCPUs (Intel Xeon)."]}}